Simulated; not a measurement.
{"material": "amorphous SiO₂/largely crystalline HfO₂ with an oxide layer of 50% Ga and 50% Sc", "family": "dipole layers between amorphous silica and largely crystalline hafnia", "design": {"dopant": "Ga", "codopant": "Sc", "share": 50}, "added_cations_1e14_per_cm2": {"Ga": 3.63, "Sc": 3.63}, "method": "Learned potentials made this structure. NEP89 quenched the two films, and PET-MAD relaxed them, and then, with every mass set to 25 u, melted the middle of the stack at 5000 K, held it at 3200 K for 4.5 ps, cooled it to 1400 K in 9 ps and then to 100 K, and relaxed it. r²SCAN at 500 eV (PAW, Γ point, dipole correction) then relaxed it for up to 12 steps, towards 0.12 eV/Å. Atoms tagged 0 stayed where the potentials put them, and those tagged 2 moved as one body. The undoped stacks' and crystalline oxides' values were calculated beforehand in the DFT code, with the same PAW files. A threshold shift is the vacuum step of a blank, which is the same stack with a layer of HfO₂, less this stack's.", "check_against_measurements": "This method missed its check: for six elements, differences between mean shifts were 0.32 V off, where 0.25 was allowed and predicting no change gives 0.44. That supports a large change's direction, and not its size. The other quantities are unchecked. No measured shift was compared for Ga. Measured with Sc alone, in other stacks: −0.05 V for a whole film of its oxide, with fixed charge taken out (Adachi et al., ECS Transactions 11(4), 157, 2007).", "limits": "There is no silicon channel, gate metal or fixed charge, and the layer was put at the interface by hand. The potentials have no explicit long-range electrostatics. PET-MAD's energies favour large dipoles more than r²SCAN's do, so it probably exaggerates differences between layers. The slab's free faces can set its gap. The melt's height is fixed by an assumed volume for each oxide, which the added thickness mostly repeats.", "note": "This is one small glass. Its step scatters from glass to glass by 0.6 to 1.2 V, depending on the layer, so only the mean of many is a prediction. A state's shares are as the DFT code divides it among the atoms, and another division would give other shares.", "zero_of_the_shifts": "The blank only adds HfO₂ to HfO₂, which should shift nothing, yet its vacuum step lies 0.26 ± 0.05 V from that of the stack with no layer, for an unknown cause. So the zero of these shifts is unsure by about that much, and those from the blank were mostly more negative than the measured ones. This layer's mean shift is negative from the blank and positive from the stack with no layer, so the calculation doesn't show which way it moves a threshold.", "threshold_shift_of_all_cells_V": {"mean": -0.052, "standard_error": 0.061, "cells": 126, "mean_from_the_stack_with_no_layer": 0.207}, "r2SCAN": {"vacuum_step_hafnia_less_silica_eV": -1.865, "slab_gap_eV": 4.116, "highest_filled_state_shares": {"O": 0.96, "Si": 0.0, "Hf": 0.04, "Ga": 0.0, "Sc": 0.0}, "lowest_empty_state_shares": {"O": 0.45, "Si": 0.02, "Hf": 0.33, "Ga": 0.05, "Sc": 0.16}, "threshold_shift_V": 0.774, "largest_force_left_eV_per_angstrom": 0.104, "dopants": {"Ga": {"effective_coordination_number": 4.02, "oxygen_bond_angstrom": 1.869, "share_of_its_oxygens_on_Si": 0.62, "share_of_its_oxygens_on_Hf": 0.38}, "Sc": {"effective_coordination_number": 4.77, "oxygen_bond_angstrom": 2.063, "share_of_its_oxygens_on_Si": 0.44, "share_of_its_oxygens_on_Hf": 0.56}}, "Si_O_Si_bridges": 41, "oxygens_on_one_Si": 14, "O_O_bonds": 0}, "structure_from_the_learned_potentials": {"cell_angstrom": [10.5, 10.5, 29.0], "elements": "O O O Si O O Si Si O O O O O O Si O O Si Si O O O Si O O Si Si Si Si O O O Si Si O O O O O O O O O Si O Si O O O O O O Si Si Si O Si O Si O Si O O Si O Si Si O O O O O O O Hf Hf O O O Hf O O O Hf O Hf Hf O O O O Hf O Hf O O Hf O Hf O Hf O O Hf O Hf O O O O O O Hf O O O O Hf Hf Hf O O O O O Hf O Hf O O O Hf Hf Hf O O Hf O Hf O O O O O O Ga O Ga Sc O Sc O O Sc O O O O Sc O O Ga Ga O", "tags": "01010100010011000111100111110000001010000111001100110011100000001111001121211112211112222111111121111222212212222111221122211112121121122122112111111111111111111111", "positions_angstrom": [[1.491, 1.993, 9.084], [2.239, 4.52, 10.397], [9.067, 2.102, 5.578], [4.895, 9.418, 11.884], [9.126, 8.83, 7.735], [3.566, 5.909, 12.374], [10.117, 4.784, 8.459], [3.852, 3.66, 6.747], [1.049, 8.034, 7.802], [4.808, 8.528, 10.545], [8.272, 7.332, 5.735], [5.706, 0.946, 8.305], [7.302, 2.207, 9.925], [0.254, 10.159, 9.218], [5.2, 6.271, 7.361], [8.322, 10.027, 5.54], [3.523, 3.583, 8.307], [0.65, 0.967, 10.075], [4.625, 5.956, 13.656], [6.105, 0.931, 15.114], [8.924, 9.177, 12.356], [2.605, 4.09, 5.834], [10.39, 8.672, 8.738], [1.518, 0.488, 11.318], [8.73, 6.383, 12.059], [8.385, 2.271, 11.123], [7.735, 10.059, 11.758], [10.198, 1.758, 15.273], [1.323, 4.971, 6.209], [8.034, 4.657, 5.931], [4.728, 7.453, 6.355], [4.507, 6.543, 8.809], [7.152, 0.854, 9.056], [3.943, 8.838, 6.651], [2.575, 7.218, 10.271], [4.949, 4.838, 6.657], [9.967, 5.018, 10.04], [9.481, 3.463, 7.755], [6.614, 1.457, 5.859], [8.233, 0.871, 7.837], [0.058, 4.29, 5.469], [7.492, 10.157, 10.139], [6.228, 6.146, 13.133], [3.825, 7.846, 9.464], [1.112, 4.947, 7.837], [1.286, 8.006, 6.19], [9.808, 1.757, 10.588], [3.7, 2.549, 10.792], [4.82, 10.1, 6.224], [6.773, 6.34, 7.622], [8.289, 3.673, 11.801], [10.059, 7.686, 10.017], [9.26, 3.594, 6.138], [5.319, 1.043, 6.714], [2.698, 3.132, 9.634], [3.128, 10.429, 15.791], [4.358, 1.831, 12.088], [9.29, 6.03, 7.82], [9.034, 8.709, 6.111], [0.013, 8.662, 5.461], [8.076, 6.075, 6.738], [2.578, 8.879, 5.801], [1.52, 6.485, 5.712], [8.101, 0.973, 6.214], [6.475, 9.213, 12.457], [2.376, 5.914, 11.244], [10.011, 6.37, 10.993], [0.886, 6.21, 11.867], [3.565, 8.89, 8.23], [4.25, 2.17, 6.318], [4.955, 0.468, 11.439], [7.868, 1.144, 12.295], [6.853, 5.416, 22.832], [7.566, 3.948, 19.769], [4.141, 5.654, 22.932], [4.534, 9.272, 19.211], [10.38, 3.27, 15.988], [3.628, 0.534, 18.477], [0.166, 8.763, 17.437], [4.258, 1.751, 22.972], [8.165, 0.302, 22.974], [8.678, 0.173, 18.135], [4.872, 3.553, 19.536], [1.51, 7.173, 17.932], [0.068, 7.311, 19.579], [6.922, 7.344, 22.146], [1.359, 3.61, 21.363], [5.219, 7.366, 23.365], [10.439, 3.534, 22.951], [2.912, 8.669, 18.01], [5.199, 7.272, 19.115], [1.137, 3.78, 17.778], [6.159, 9.057, 17.181], [1.807, 0.009, 17.536], [8.25, 1.358, 20.621], [2.686, 5.233, 17.329], [9.515, 9.124, 22.767], [2.498, 6.643, 19.795], [3.977, 5.394, 19.183], [7.942, 5.532, 17.323], [9.588, 9.131, 19.225], [7.981, 8.102, 23.539], [8.268, 6.227, 21.001], [9.131, 5.153, 22.526], [5.648, 2.0, 21.539], [5.022, 1.965, 18.431], [2.672, 2.16, 21.89], [4.851, 5.441, 21.117], [0.845, 10.24, 19.451], [2.287, 5.066, 22.369], [2.936, 0.043, 23.131], [8.44, 9.057, 21.057], [6.343, 3.922, 21.384], [5.234, 5.485, 17.451], [3.322, 9.551, 20.8], [2.17, 4.014, 19.546], [10.214, 6.813, 23.012], [4.13, 8.98, 22.601], [7.431, 0.017, 16.434], [10.429, 8.682, 15.358], [4.588, 3.701, 23.446], [5.449, 0.061, 23.092], [7.976, 3.341, 22.43], [7.806, 4.03, 14.434], [0.061, 5.683, 17.494], [9.118, 5.694, 19.143], [1.178, 9.399, 13.953], [9.342, 1.846, 22.309], [9.838, 3.584, 18.699], [0.163, 0.396, 22.919], [8.167, 7.613, 18.69], [8.393, 2.236, 18.873], [6.785, 0.161, 21.466], [6.532, 7.114, 17.641], [4.27, 2.77, 16.655], [2.834, 7.394, 22.827], [1.644, 0.264, 21.398], [1.675, 1.961, 17.589], [1.251, 6.871, 21.62], [5.756, 8.815, 21.198], [0.328, 1.895, 20.879], [10.46, 5.132, 20.915], [0.793, 8.84, 21.735], [5.893, 0.31, 19.523], [0.373, 1.782, 13.82], [7.632, 4.965, 12.818], [6.874, 1.954, 17.593], [4.177, 4.616, 16.257], [7.998, 7.848, 13.482], [8.341, 9.184, 15.236], [4.171, 1.453, 15.082], [9.331, 6.876, 14.81], [3.818, 9.158, 12.997], [9.136, 5.077, 15.825], [4.387, 7.134, 14.731], [3.215, 1.479, 13.257], [5.531, 2.526, 12.999], [8.559, 1.501, 15.214], [3.042, 8.627, 14.75], [0.226, 0.383, 16.055], [4.383, 4.565, 14.486], [1.502, 0.54, 13.103], [7.136, 2.216, 14.071], [1.589, 7.578, 15.826]]}, "structure_after_r2SCAN": {"cell_angstrom": [10.5, 10.5, 29.0], "elements": "O O O Si O O Si Si O O O O O O Si O O Si Si O O O Si O O Si Si Si Si O O O Si Si O O O O O O O O O Si O Si O O O O O O Si Si Si O Si O Si O Si O O Si O Si Si O O O O O O O Hf Hf O O O Hf O O O Hf O Hf Hf O O O O Hf O Hf O O Hf O Hf O Hf O O Hf O Hf O O O O O O Hf O O O O Hf Hf Hf O O O O O Hf O Hf O O O Hf Hf Hf O O Hf O Hf O O O O O O Ga O Ga Sc O Sc O O Sc O O O O Sc O O Ga Ga O", "tags": "01010100010011000111100111110000001010000111001100110011100000001111001121211112211112222111111121111222212212222111221122211112121121122122112111111111111111111111", "positions_angstrom": [[1.491, 1.993, 9.084], [2.152, 4.518, 10.368], [9.067, 2.102, 5.578], [4.83, 9.458, 11.83], [9.126, 8.83, 7.735], [3.474, 6.03, 12.248], [10.117, 4.784, 8.459], [3.852, 3.66, 6.747], [1.049, 8.034, 7.802], [4.702, 8.481, 10.568], [8.272, 7.332, 5.735], [5.706, 0.946, 8.305], [7.347, 2.206, 9.913], [0.262, 10.164, 9.147], [5.2, 6.271, 7.361], [8.322, 10.027, 5.54], [3.523, 3.583, 8.307], [0.692, 0.926, 10.029], [4.555, 5.95, 13.484], [5.918, 0.88, 14.825], [8.851, 9.094, 12.329], [2.605, 4.09, 5.834], [10.39, 8.672, 8.738], [1.637, 0.387, 11.183], [8.575, 6.345, 11.88], [8.444, 2.214, 11.099], [7.708, 10.023, 11.709], [10.029, 1.694, 14.958], [1.323, 4.971, 6.209], [8.034, 4.657, 5.931], [4.728, 7.453, 6.355], [4.507, 6.543, 8.809], [7.152, 0.854, 9.056], [3.943, 8.838, 6.651], [2.454, 7.206, 10.147], [4.949, 4.838, 6.657], [9.951, 5.005, 10.027], [9.481, 3.463, 7.755], [6.614, 1.457, 5.859], [8.233, 0.871, 7.837], [0.058, 4.29, 5.469], [7.474, 10.123, 10.096], [6.138, 6.119, 12.937], [3.765, 7.824, 9.439], [1.112, 4.947, 7.837], [1.286, 8.006, 6.19], [9.855, 1.667, 10.592], [3.696, 2.6, 10.686], [4.82, 10.1, 6.224], [6.773, 6.34, 7.622], [8.441, 3.616, 11.788], [10.021, 7.701, 10.002], [9.26, 3.594, 6.138], [5.319, 1.043, 6.714], [2.647, 3.152, 9.588], [2.854, 10.343, 15.522], [4.35, 1.877, 11.946], [9.29, 6.03, 7.82], [9.034, 8.709, 6.111], [0.013, 8.662, 5.461], [8.076, 6.075, 6.738], [2.578, 8.879, 5.801], [1.52, 6.485, 5.712], [8.101, 0.973, 6.214], [6.403, 9.226, 12.376], [2.261, 5.938, 11.159], [9.932, 6.372, 10.942], [0.796, 6.23, 11.837], [3.565, 8.89, 8.23], [4.25, 2.17, 6.318], [4.912, 0.484, 11.33], [7.855, 1.093, 12.228], [6.582, 5.376, 22.436], [7.333, 3.895, 19.388], [3.87, 5.613, 22.536], [4.298, 9.212, 18.816], [10.214, 3.22, 15.616], [3.384, 0.487, 18.125], [-0.074, 8.689, 17.068], [3.987, 1.71, 22.576], [7.894, 0.261, 22.578], [8.448, 0.124, 17.786], [4.627, 3.51, 19.197], [1.257, 7.115, 17.575], [-0.201, 7.256, 19.217], [6.652, 7.303, 21.75], [1.088, 3.569, 20.967], [4.949, 7.326, 22.969], [10.168, 3.493, 22.555], [2.683, 8.599, 17.601], [4.957, 7.217, 18.725], [0.918, 3.732, 17.395], [5.83, 9.049, 16.88], [1.544, -0.041, 17.222], [7.977, 1.325, 20.235], [2.457, 5.173, 16.941], [9.245, 9.084, 22.371], [2.241, 6.599, 19.414], [3.724, 5.334, 18.814], [7.688, 5.496, 16.96], [9.315, 9.046, 18.849], [7.711, 8.061, 23.143], [7.997, 6.186, 20.605], [8.86, 5.113, 22.13], [5.377, 1.96, 21.143], [4.794, 1.907, 18.131], [2.401, 2.12, 21.494], [4.58, 5.4, 20.721], [0.576, 10.183, 19.084], [2.016, 5.026, 21.973], [2.665, 0.002, 22.735], [8.169, 9.017, 20.661], [6.072, 3.882, 20.988], [5.012, 5.388, 17.136], [3.055, 9.505, 20.402], [1.93, 3.978, 19.167], [9.944, 6.773, 22.616], [3.86, 8.94, 22.205], [7.192, -0.061, 16.147], [10.233, 8.612, 14.997], [4.318, 3.66, 23.05], [5.178, 0.021, 22.696], [7.705, 3.3, 22.034], [7.6, 4.024, 14.257], [-0.178, 5.634, 17.141], [8.838, 5.634, 18.758], [1.095, 9.31, 13.695], [9.072, 1.805, 21.912], [9.599, 3.55, 18.284], [-0.108, 0.355, 22.523], [7.895, 7.593, 18.268], [8.178, 2.19, 18.493], [6.514, 0.12, 21.07], [6.246, 7.068, 17.224], [4.036, 2.7, 16.371], [2.563, 7.353, 22.431], [1.374, 0.224, 21.002], [1.439, 1.912, 17.232], [0.98, 6.831, 21.224], [5.485, 8.774, 20.802], [0.046, 1.861, 20.466], [10.183, 5.075, 20.517], [0.522, 8.8, 21.339], [5.653, 0.251, 19.149], [0.27, 1.681, 13.537], [7.514, 4.892, 12.602], [6.629, 1.914, 17.266], [3.968, 4.522, 15.94], [7.764, 7.74, 13.311], [8.089, 9.05, 15.041], [3.978, 1.302, 14.909], [9.15, 6.808, 14.525], [3.784, 9.265, 12.989], [8.961, 5.032, 15.524], [4.385, 7.088, 14.627], [3.18, 1.547, 13.095], [5.573, 2.636, 12.7], [8.388, 1.448, 14.958], [2.888, 8.515, 14.602], [0.014, 0.307, 15.735], [4.262, 4.52, 14.192], [1.5, 0.467, 12.953], [6.982, 2.219, 13.894], [1.35, 7.452, 15.477]]}, "run_times": ["melt and quench of 2 cells with the learned potential PET-MAD, 64 runs (164 atoms): 2,582 to 6,351 s each on 4 vCPUs (AMD EPYC, Intel Xeon).", "r²SCAN relaxation, 127 runs (164 atoms): 113 to 1,102 s each on 16 vCPUs (AMD EPYC, Intel Xeon).", "HSE06 single point, 4 runs (164 atoms): 692 to 893 s each on 16 vCPUs (AMD EPYC, Intel Xeon)."]}